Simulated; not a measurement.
{"formula": "GaPO4", "space_group": "P2_1", "property": "elastic stiffness", "method": {"name": "r²SCAN, from the stresses under strains of about 1% with the atoms relaxed, at 0 K", "program": "dft", "known_error": "In our tests of r²SCAN on semiconductors and insulators without moments, the bulk modulus was typically 6% from the measured one (167 crystals), and the shear modulus 4%, mostly too high (57)."}, "notes": ["The constants are the independent ones, in Voigt's notation, with x along a and y in the plane of a and b.", "The first three moduli are a polycrystal's, as Hill's means of Reuss's and Voigt's bounds, and they give the sound speeds and the Debye temperature. The hydrostatic bulk modulus is a single crystal's, in the limit of zero pressure. The minimum conductivity is Cahill's estimate of what vibrations alone would carry in the same solid fully disordered, at high temperature, and isn't the crystal's.", "An elastically stable crystal can still have unstable vibrations.", "The remaining notes are on the crystal's structure and ground state.", "The gap in r²SCAN is typically 20 to 30% too narrow, by our tests."], "caution": "The crystal's structure or ground state is in some doubt; see the notes after the results.", "values": {"bulk_modulus_GPa": 22.8, "shear_modulus_GPa": 15.0, "young_modulus_GPa": 36.9, "poisson_ratio": 0.23, "elastically_stable": true, "elastic_constants_GPa": {"C11": 46.0, "C12": -4.9, "C13": 13.4, "C22": 56.0, "C23": 18.7, "C33": 59.4, "C44": 15.8, "C55": 14.4, "C66": 9.8, "C15": -0.6, "C25": 3.2, "C35": 2.4, "C46": -5.8}, "density_g_per_cm3": 3.04, "hydrostatic_bulk_modulus_GPa": 21.7, "bulk_modulus_bounds_GPa": [21.7, 24.0], "shear_modulus_bounds_GPa": [13.0, 16.9], "universal_anisotropy_index": 1.6, "bulk_over_shear_modulus": 1.53, "young_moduli_along_x_y_z_GPa": [41.3, 47.8, 48.0], "linear_compressibilities_along_x_y_z_per_TPa": [21.7, 17.8, 6.5], "longitudinal_sound_speed_km_per_s": 3.75, "transverse_sound_speed_km_per_s": 2.22, "mean_sound_speed_km_per_s": 2.46, "debye_temperature_K": 297, "minimum_lattice_thermal_conductivity_W_per_m_K": 0.75}, "measured": ["Measured on GaPO4 (P3121): density 3570 kg/m³.", "Measured on GaPO4 (trigonal, P3121): density 3.567 g/cm³.", "Measured on GaPO4 (trigonal (quartz form), P3121): density 3.54 g/cm³ (X-ray density)."], "structure": {"cell": {"a": 4.901, "b": 8.32, "c": 5.043, "beta": 118.84}, "sites": [["Ga", "2a", 0.0583, 0, 0.3343], ["P", "2a", 0.2652, 0.6251, 0.316], ["O", "2a", 0.0722, 0.5022, 0.3836], ["O", "2a", 0.1271, 0.7916, 0.2869], ["O", "2a", 0.2591, 0.5747, 0.0204], ["O", "2a", 0.3951, 0.1273, 0.4309]], "relaxed_in": "r²SCAN", "starting_structure": "a calculated one from the Alexandria database"}, "ground_state": {"method": "r²SCAN", "program": "dft", "energy_above_hull_meV_per_atom": 22, "magnetic_order": "none"}, "notes_on_the_results": {"notes": ["The remaining notes are on the crystal's structure and ground state.", "The crystal lies 22 meV per atom above another structure of this formula, a measured one (COD 1518035) in space group P3_121."]}, "run_times": {"this_property": ["r²SCAN relaxation in a fixed cell for the elastic constants, 9 runs (12 atoms, 108 k-points): from 16 s (6 steps) to 55 s (12 steps) on 16 vCPUs, summing to 4.8 min."]}}